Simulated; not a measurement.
{"formula": "TiCoPt6", "space_group": "P4/mmm", "property": "electric field gradients and quadrupole couplings", "method": {"name": "r²SCAN", "program": "dft", "known_error": "These runs use the DFT code's usual PAW data, as the ground state did."}, "notes": ["The gradients are for atoms at rest. Vzz is the tensor's principal value of largest size. A coupling is the size of eQVzz/h, for the isotope's tabulated quadrupole moment Q (Stone, IAEA, INDC(NDS)-0833, 2021). A site's number counts its element's sites in the structure's order.", "Spin–orbit coupling is left out, which can move the gradients at and beside Pt. In our tests it moved some heavy elements' by next to nothing, and Bi's in Bi₂Se₃ by over half.", "The gradients are those of the magnetic state, whose order, uneven filling of the orbitals or slight distortion can give a site a gradient or an asymmetry that the structure's symmetry forbids. Where it makes a site's atoms differ, the largest is given. An NQR line leaves out the hyperfine field of that order, which would split it.", "The remaining notes are on the crystal's structure and ground state.", "r²SCAN can give a metal moments that are too large, or that the real one lacks, and can choose the wrong order."], "caution": "Some of these results are doubtful; see the notes after them.", "values": {"sites": {"Ti": {"Vzz_1e21_V_per_m2": -0.85, "asymmetry": 0.0, "isotope": "49Ti", "quadrupole_coupling_size_MHz": 5.1, "highest_NQR_line_MHz": 1.09}, "Co": {"Vzz_1e21_V_per_m2": 0.9, "asymmetry": 0.0, "isotope": "59Co", "quadrupole_coupling_size_MHz": 9.1, "highest_NQR_line_MHz": 1.95}, "Pt1": {"Vzz_1e21_V_per_m2": 6.95, "asymmetry": 0.29, "Vzz_axis": "at right angles to c (towards a neighbouring Ti)"}, "Pt2": {"Vzz_1e21_V_per_m2": -5.16, "asymmetry": 0.03, "Vzz_axis": "at right angles to c"}}}, "structure": {"cell": {"a": 5.519, "c": 3.883}, "sites": [["Ti", "1a", 0, 0, 0], ["Co", "1c", 0.5, 0.5, 0], ["Pt", "2f", 0, 0.5, 0], ["Pt", "4k", 0.2488, 0.2488, 0.5]], "relaxed_in": "r²SCAN", "starting_structure": "a calculated one from the Alexandria database"}, "ground_state": {"method": "r²SCAN", "program": "dft", "energy_above_hull_meV_per_atom": 0, "magnetic_order": "ferromagnetic"}, "notes_on_the_results": {"notes": ["By Löwdin's projections in the DFT code, Pt1's d orbitals hold 8.97 electrons, and dxy + dx²−y² − (dxz + dyz)/2 − dz² is +0.02, with z along the axis of Vzz; Pt2's d orbitals hold 8.96 electrons, and dxy + dx²−y² − (dxz + dyz)/2 − dz² is +0.06, with z along the axis of Vzz. These counts move charge from anions to cations, so they compare only between sites with like neighbours, and to about 0.03 electron. A positive imbalance makes Vzz more positive, but uneven p orbitals, which aren't counted, often outweigh it.", "The gradient at Pt1 and Pt2 is what is left of large parts that cancel.", "At Ti and Co, a coarser mesh of k-points may change the gradient by up to a quarter, or by 0.04 × 10²¹ V/m² where it is small.", "We haven't compared a gradient at Pt1 and Pt2 with measurement, so the known error doesn't cover it."]}, "run_times": {"this_property": ["r²SCAN single point with electric field gradients (8 atoms, 3,328 k-points, spin-polarised): 99 s on 16 vCPUs (Intel Xeon).", "r²SCAN single point with electric field gradients on a coarser k-mesh as a check (8 atoms, 1,568 k-points, spin-polarised): 2.3 min on 4 vCPUs (Intel Xeon).", "r²SCAN single point (8 atoms, 896 k-points, spin-polarised): 2.6 min on 4 vCPUs (Intel Xeon).", "Together these used 46 vCPU-minutes."]}}